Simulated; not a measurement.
{"formula": "Cs2TlSn2Br7", "space_group": "I4/mmm", "property": "Bader charges", "method": {"name": "r²SCAN+rVV10, with Bader's analysis of the density", "program": "our DFT code", "known_error": "In our tests on over 100 crystals, our DFT code's and VASP's mean charges of an element differed by 0.01 e in the median, and by about 0.3 e at most, in perchlorates, where our DFT code's match a calculation with all the electrons."}, "notes": ["Sites are numbered by element in the order of the structure's list, and are given only where an element's atoms differ by 0.05 e or more.", "A Bader charge is not an oxidation state: in a salt it's usually smaller, and in an alloy it also counts how the atoms share the space.", "Our own script averages the atoms' charges, and gives any maximum of the density on a bond between two like atoms of a non-metal or metalloid to those atoms.", "The values leave out spin–orbit coupling.", "The remaining notes are on the crystal's structure and ground state.", "Without spin–orbit coupling, the gap in r²SCAN+rVV10 of a halide of Tl or Pb is typically about 10% too narrow.", "With spin–orbit coupling a gap in r²SCAN+rVV10 is usually too narrow, so it needn't be nearer the real one than the gap without."], "structure": {"cell": {"a": 5.726, "c": 28.973}, "sites": [["Cs", "4e", 0, 0, 0.1776], ["Tl", "2a", 0, 0, 0], ["Sn", "4e", 0, 0, 0.4005], ["Br", "2b", 0, 0, 0.5], ["Br", "4e", 0, 0, 0.2998], ["Br", "8g", 0, 0.5, 0.0908]], "relaxed_in": "r²SCAN+rVV10", "starting_structure": "a calculated one from the Alexandria database"}, "values": {"mean_charges_e": {"Cs": 0.87, "Tl": 0.81, "Sn": 1.17, "Br": -0.7}, "charges_of_unlike_sites_e": {"Br1": -0.67, "Br2": -0.75, "Br3": -0.68}, "mean_basin_volumes_Å3": {"Cs": 41.8, "Tl": 38.8, "Sn": 21.7, "Br": 41.6}}, "ground_state": {"method": "r²SCAN+rVV10", "program": "our DFT code", "energy_above_hull_meV_per_atom": 60, "magnetic_order": "none"}, "notes_on_the_results": {"notes": ["The basins leave out 4% of the cell, where the density is under 0.001 electrons per bohr³."]}, "run_times": {"this_property": ["Our DFT code, r²SCAN+rVV10 single point with Bader charges (12 atoms, 100 k-points): 48 s on 4 vCPUs (Intel Xeon)."]}}